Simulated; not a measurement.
{"material": "amorphous SiO₂/largely crystalline HfO₂ with an oxide layer of 75% Nb and 25% Sr", "family": "dipole layers between amorphous silica and largely crystalline hafnia", "design": {"dopant": "Sr", "codopant": "Nb", "share": 75}, "added_cations_1e14_per_cm2": {"Nb": 5.44, "Sr": 1.81}, "method": "Learned potentials made this structure. NEP89 quenched the two films, and PET-MAD relaxed them, and then, with every mass set to 25 u, melted the middle of the stack at 5000 K, held it at 3200 K for 4.5 ps, cooled it to 1400 K in 9 ps and then to 100 K, and relaxed it. r²SCAN at 500 eV (PAW, Γ point, dipole correction) then relaxed it for up to 12 steps, towards 0.12 eV/Å. Atoms tagged 0 stayed where the potentials put them, and those tagged 2 moved as one body. The undoped stacks' and crystalline oxides' values were calculated beforehand in the DFT code, with the same PAW files. A threshold shift is the vacuum step of a blank, which is the same stack with a layer of HfO₂, less this stack's.", "check_against_measurements": "This method missed its check: for six elements, differences between mean shifts were 0.32 V off, where 0.25 was allowed and predicting no change gives 0.44. That supports a large change's direction, and not its size. The other quantities are unchecked. No measured shift was compared for Nb. Measured with Sr alone, in other stacks: the most negative of five caps of unknown dose (Kirsch et al., Applied Physics Letters, 2008), whose shifts were 0.25 to 0.6 V in size (Sivasubramani et al., VLSI Symposium 2007).", "limits": "There is no silicon channel, gate metal or fixed charge, and the layer was put at the interface by hand. The potentials have no explicit long-range electrostatics. PET-MAD's energies favour large dipoles more than r²SCAN's do, so it probably exaggerates differences between layers. The slab's free faces can set its gap. The melt's height is fixed by an assumed volume for each oxide, which the added thickness mostly repeats.", "note": "This is one small glass. Its step scatters from glass to glass by 0.6 to 1.2 V, depending on the layer, so only the mean of many is a prediction. A state's shares are as the DFT code divides it among the atoms, and another division would give other shares.", "zero_of_the_shifts": "The blank only adds HfO₂ to HfO₂, which should shift nothing, yet its vacuum step lies 0.26 ± 0.05 V from that of the stack with no layer, for an unknown cause. So the zero of these shifts is unsure by about that much, and those from the blank were mostly more negative than the measured ones.", "threshold_shift_of_all_cells_V": {"mean": -0.516, "standard_error": 0.071, "cells": 128, "mean_from_the_stack_with_no_layer": -0.252}, "r2SCAN": {"vacuum_step_hafnia_less_silica_eV": -0.301, "slab_gap_eV": 3.222, "highest_filled_state_shares": {"Si": 0.0, "O": 0.95, "Hf": 0.05, "Sr": 0.0, "Nb": 0.0}, "lowest_empty_state_shares": {"Si": 0.01, "O": 0.31, "Hf": 0.01, "Sr": 0.0, "Nb": 0.68}, "threshold_shift_V": -0.66, "largest_force_left_eV_per_angstrom": 0.105, "dopants": {"Nb": {"effective_coordination_number": 4.84, "oxygen_bond_angstrom": 1.933, "share_of_its_oxygens_on_Si": 0.21, "share_of_its_oxygens_on_Hf": 0.46}, "Sr": {"effective_coordination_number": 5.26, "oxygen_bond_angstrom": 2.563, "share_of_its_oxygens_on_Si": 0.5, "share_of_its_oxygens_on_Hf": 0.17}}, "Si_O_Si_bridges": 45, "oxygens_on_one_Si": 6, "O_O_bonds": 0}, "structure_from_the_learned_potentials": {"cell_angstrom": [10.5, 10.5, 29.0], "elements": "Si O Si O O Si Si O Si O O O O Si O Si O O O O Si O Si O O Si Si Si O O O O Si O O Si O O O Si O O O Si O Si O O O O O O O Si Si O O O O O O O Si Si Si O Si O O Si O O Hf Hf Hf Hf Hf O O O Hf Hf O Hf Hf O O O O O O Hf O O O O O O Hf Hf O Hf O O O O O O Hf O O O Hf O Hf O Hf Hf O O O O O Hf O Hf O O O O O Hf Hf O Hf Hf O O O O O O O O Sr O Nb O Sr O O O Nb O O O O Nb O O Nb O Nb O O O O O Nb", "tags": "1111001010010000000001011110000101010010101000101011001100011111111100112221222221112211211212121111121211121212221211212212121212211221211121221111111111111111111111111", "positions_angstrom": [[6.883, 4.713, 8.888], [5.284, 2.939, 11.737], [2.722, 1.882, 10.254], [9.405, 2.312, 11.306], [0.617, 8.298, 5.499], [5.634, 7.336, 8.179], [4.51, 3.973, 10.857], [6.863, 6.361, 8.629], [8.682, 8.803, 12.766], [8.092, 10.269, 7.575], [0.619, 5.64, 5.634], [4.889, 8.12, 9.411], [3.835, 1.949, 5.008], [0.667, 4.243, 6.465], [4.625, 6.351, 7.353], [8.202, 0.136, 5.981], [4.425, 3.103, 7.25], [7.179, 9.641, 5.169], [0.771, 4.534, 8.063], [8.822, 2.155, 8.209], [4.677, 1.736, 8.088], [5.394, 4.342, 9.474], [8.435, 2.931, 6.842], [2.482, 9.464, 9.506], [3.015, 6.551, 14.439], [2.741, 6.187, 11.259], [3.199, 10.478, 12.53], [1.352, 7.004, 6.095], [7.817, 1.752, 5.858], [5.42, 7.312, 5.007], [9.778, 3.491, 6.142], [10.475, 10.415, 10.114], [3.579, 0.453, 5.652], [7.699, 3.545, 12.908], [2.006, 3.444, 6.032], [3.738, 8.798, 10.317], [9.753, 10.49, 5.5], [1.272, 7.04, 7.728], [3.141, 7.728, 11.333], [5.799, 8.831, 5.573], [4.302, 9.896, 11.419], [2.869, 7.014, 5.546], [2.36, 1.055, 11.626], [7.788, 0.97, 8.624], [6.238, 1.427, 8.412], [0.658, 9.84, 5.996], [7.879, 4.2, 10.114], [2.009, 0.063, 5.442], [10.374, 6.344, 9.875], [0.725, 9.852, 7.606], [7.933, 0.554, 10.166], [9.034, 10.34, 12.281], [3.978, 0.544, 7.23], [3.627, 3.347, 5.854], [10.319, 6.311, 11.506], [1.644, 1.466, 9.103], [5.976, 8.555, 7.166], [4.214, 4.76, 5.255], [7.401, 4.099, 7.365], [1.331, 6.113, 12.084], [9.576, 7.675, 12.006], [4.137, 1.467, 9.583], [8.58, 3.758, 11.546], [1.067, 5.92, 8.857], [9.373, 0.716, 10.968], [4.054, 5.337, 11.659], [1.22, 10.388, 9.043], [9.565, 4.965, 11.964], [4.566, 9.791, 5.091], [4.319, 6.324, 5.751], [2.951, 3.443, 10.494], [2.427, 5.861, 9.697], [7.017, 4.438, 22.461], [9.604, 2.685, 23.56], [4.354, 9.687, 23.552], [0.103, 6.171, 19.882], [9.607, 9.684, 23.557], [8.458, 0.938, 23.985], [5.608, 6.186, 21.976], [2.886, 6.187, 22.172], [1.77, 4.438, 22.464], [5.399, 6.207, 19.832], [4.17, 4.538, 20.077], [0.154, 2.66, 19.811], [9.604, 6.184, 23.559], [5.648, 4.441, 23.936], [6.759, 7.901, 20.298], [1.54, 4.391, 20.28], [0.398, 7.94, 23.926], [0.415, 7.232, 15.1], [3.964, 2.841, 18.371], [1.771, 7.938, 22.456], [4.13, 9.644, 18.352], [8.456, 4.438, 23.988], [3.783, 0.993, 16.539], [0.397, 4.433, 23.933], [2.379, 9.371, 13.34], [1.522, 0.986, 20.27], [9.552, 9.554, 16.154], [2.945, 0.904, 18.527], [4.273, 0.96, 20.034], [7.02, 7.933, 22.457], [2.66, 4.7, 16.606], [2.884, 2.69, 22.176], [6.758, 1.022, 20.296], [7.286, 6.154, 14.263], [1.524, 6.117, 18.43], [0.359, 2.68, 21.978], [5.394, 2.71, 19.865], [8.138, 6.184, 22.166], [4.266, 7.884, 20.081], [5.605, 2.696, 21.976], [7.021, 0.938, 22.458], [2.883, 9.688, 22.164], [0.211, 9.627, 19.821], [5.647, 0.939, 23.924], [8.018, 1.117, 18.438], [5.499, 9.699, 19.842], [8.458, 7.931, 23.985], [9.283, 2.837, 18.264], [8.133, 2.689, 22.171], [3.207, 7.941, 23.983], [9.457, 7.866, 20.149], [4.354, 2.689, 23.562], [9.315, 6.069, 18.199], [1.768, 0.937, 22.458], [6.731, 2.732, 18.31], [3.207, 0.936, 23.983], [9.473, 4.44, 20.15], [0.356, 9.689, 21.972], [5.648, 7.938, 23.929], [2.846, 8.001, 18.633], [8.038, 4.433, 18.651], [3.207, 4.441, 23.993], [4.356, 6.188, 23.562], [8.052, 7.843, 18.617], [5.606, 9.683, 21.969], [7.033, 9.712, 18.488], [9.517, 0.823, 19.78], [6.747, 4.42, 20.301], [0.363, 6.183, 21.979], [0.97, 9.805, 15.65], [0.398, 0.933, 23.932], [8.13, 9.685, 22.175], [0.173, 5.193, 16.326], [1.53, 2.816, 18.308], [1.852, 8.286, 14.958], [5.264, 4.786, 15.349], [6.321, 0.982, 12.178], [1.523, 7.937, 20.288], [6.8, 6.156, 18.372], [9.691, 9.082, 18.074], [6.983, 4.263, 14.675], [2.839, 7.862, 16.539], [6.112, 9.92, 15.1], [8.15, 4.25, 16.036], [1.668, 9.744, 18.418], [3.91, 6.015, 15.933], [4.151, 0.808, 13.561], [7.97, 8.055, 16.447], [6.918, 7.949, 14.867], [7.077, 8.569, 12.85], [2.788, 4.391, 18.651], [4.07, 6.153, 18.114], [8.949, 8.857, 14.346], [8.605, 0.666, 16.577], [6.187, 2.335, 14.89], [5.373, 7.412, 15.657], [5.053, 0.909, 15.243]]}, "structure_after_r2SCAN": {"cell_angstrom": [10.5, 10.5, 29.0], "elements": "Si O Si O O Si Si O Si O O O O Si O Si O O O O Si O Si O O Si Si Si O O O O Si O O Si O O O Si O O O Si O Si O O O O O O O Si Si O O O O O O O Si Si Si O Si O O Si O O Hf Hf Hf Hf Hf O O O Hf Hf O Hf Hf O O O O O O Hf O O O O O O Hf Hf O Hf O O O O O O Hf O O O Hf O Hf O Hf Hf O O O O O Hf O Hf O O O O O Hf Hf O Hf Hf O O O O O O O O Sr O Nb O Sr O O O Nb O O O O Nb O O Nb O Nb O O O O O Nb", "tags": "1111001010010000000001011110000101010010101000101011001100011111111100112221222221112211211212121111121211121212221211212212121212211221211121221111111111111111111111111", "positions_angstrom": [[6.906, 4.716, 8.882], [5.329, 2.936, 11.728], [2.759, 1.887, 10.289], [9.522, 2.323, 11.199], [0.617, 8.298, 5.499], [5.634, 7.336, 8.179], [4.558, 3.971, 10.853], [6.863, 6.361, 8.629], [8.841, 8.809, 12.722], [8.092, 10.269, 7.575], [0.619, 5.64, 5.634], [4.927, 8.124, 9.407], [3.835, 1.949, 5.008], [0.667, 4.243, 6.465], [4.625, 6.351, 7.353], [8.202, 0.136, 5.981], [4.425, 3.103, 7.25], [7.179, 9.641, 5.169], [0.771, 4.534, 8.063], [8.822, 2.155, 8.209], [4.677, 1.736, 8.088], [5.43, 4.314, 9.46], [8.435, 2.931, 6.842], [2.529, 9.468, 9.477], [3.296, 6.508, 14.351], [2.82, 6.183, 11.222], [3.349, 10.478, 12.533], [1.352, 7.004, 6.095], [7.817, 1.752, 5.858], [5.42, 7.312, 5.007], [9.778, 3.491, 6.142], [10.515, 10.372, 10.09], [3.579, 0.453, 5.652], [7.814, 3.47, 12.819], [2.006, 3.444, 6.032], [3.782, 8.814, 10.303], [9.753, 10.49, 5.5], [1.272, 7.04, 7.728], [3.175, 7.732, 11.293], [5.799, 8.831, 5.573], [4.396, 9.902, 11.37], [2.869, 7.014, 5.546], [2.461, 1.059, 11.67], [7.788, 0.97, 8.624], [6.238, 1.427, 8.412], [0.658, 9.84, 5.996], [7.938, 4.214, 10.075], [2.009, 0.063, 5.442], [10.432, 6.332, 9.856], [0.725, 9.852, 7.606], [7.979, 0.558, 10.157], [9.115, 10.369, 12.252], [3.978, 0.544, 7.23], [3.627, 3.347, 5.854], [10.409, 6.304, 11.479], [1.665, 1.467, 9.146], [5.976, 8.555, 7.166], [4.214, 4.76, 5.255], [7.401, 4.099, 7.365], [1.418, 6.076, 12.05], [9.724, 7.699, 11.937], [4.15, 1.483, 9.58], [8.677, 3.756, 11.476], [1.116, 5.91, 8.847], [9.44, 0.72, 10.923], [4.142, 5.36, 11.619], [1.261, 10.384, 9.034], [9.64, 4.965, 11.925], [4.566, 9.791, 5.091], [4.319, 6.324, 5.751], [2.987, 3.449, 10.522], [2.492, 5.85, 9.66], [7.45, 4.399, 22.376], [10.037, 2.646, 23.474], [4.787, 9.648, 23.467], [0.502, 6.138, 19.807], [10.039, 9.646, 23.472], [8.89, 0.899, 23.9], [6.041, 6.147, 21.891], [3.319, 6.148, 22.087], [2.203, 4.399, 22.378], [5.804, 6.166, 19.757], [4.581, 4.502, 20.014], [0.554, 2.621, 19.728], [10.036, 6.145, 23.474], [6.081, 4.402, 23.851], [7.172, 7.859, 20.212], [1.968, 4.352, 20.206], [0.83, 7.901, 23.84], [0.676, 7.159, 15.078], [4.358, 2.794, 18.324], [2.203, 7.899, 22.371], [4.523, 9.61, 18.273], [8.889, 4.399, 23.902], [4.009, 0.975, 16.488], [0.83, 4.394, 23.848], [2.544, 9.342, 13.302], [1.941, 0.963, 20.186], [9.849, 9.513, 16.084], [3.324, 0.864, 18.505], [4.693, 0.911, 19.972], [7.452, 7.894, 22.372], [3.011, 4.628, 16.532], [3.316, 2.651, 22.091], [7.183, 0.985, 20.207], [7.586, 6.093, 14.239], [1.906, 6.059, 18.353], [0.792, 2.641, 21.892], [5.807, 2.662, 19.793], [8.571, 6.145, 22.08], [4.677, 7.841, 19.994], [6.037, 2.657, 21.891], [7.453, 0.899, 22.373], [3.316, 9.649, 22.079], [0.598, 9.58, 19.743], [6.079, 0.9, 23.839], [8.424, 1.077, 18.361], [5.905, 9.659, 19.759], [8.89, 7.892, 23.9], [9.689, 2.801, 18.169], [8.566, 2.65, 22.086], [3.64, 7.902, 23.898], [9.862, 7.831, 20.073], [4.787, 2.65, 23.477], [9.705, 6.033, 18.12], [2.201, 0.898, 22.373], [7.129, 2.677, 18.231], [3.64, 0.897, 23.898], [9.887, 4.399, 20.063], [0.789, 9.65, 21.887], [6.081, 7.899, 23.844], [3.244, 7.966, 18.566], [8.431, 4.39, 18.575], [3.639, 4.402, 23.908], [4.788, 6.149, 23.476], [8.444, 7.797, 18.549], [6.039, 9.644, 21.884], [7.425, 9.676, 18.409], [9.939, 0.792, 19.691], [7.158, 4.376, 20.216], [0.796, 6.144, 21.894], [1.276, 9.741, 15.616], [0.83, 0.894, 23.846], [8.563, 9.646, 22.09], [0.525, 5.033, 16.298], [1.915, 2.8, 18.229], [2.108, 8.212, 14.916], [5.553, 4.734, 15.3], [6.498, 1.075, 12.246], [1.931, 7.886, 20.201], [7.19, 6.11, 18.293], [10.047, 9.078, 18.0], [7.246, 4.226, 14.649], [3.153, 7.792, 16.469], [6.332, 9.848, 15.081], [8.429, 4.187, 15.999], [2.054, 9.692, 18.352], [4.182, 5.975, 15.86], [4.35, 0.754, 13.556], [8.287, 8.023, 16.39], [7.191, 7.904, 14.843], [7.255, 8.51, 12.838], [3.191, 4.356, 18.608], [4.435, 6.089, 18.044], [9.207, 8.845, 14.27], [8.944, 0.648, 16.467], [6.442, 2.255, 14.822], [5.688, 7.311, 15.648], [5.297, 0.855, 15.23]]}, "run_times": ["melt and quench of 2 cells with the learned potential PET-MAD, 64 runs (169 atoms): 2,205 to 4,944 s each on 4 vCPUs (AMD EPYC, Intel Xeon).", "r²SCAN relaxation, 128 runs (169 atoms): 111 to 1,099 s each on 16 vCPUs (AMD EPYC, Intel Xeon).", "HSE06 single point, 4 runs (169 atoms): 455 to 618 s each on 16 vCPUs (AMD EPYC)."]}